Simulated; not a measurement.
{"material": "Hf0.5Zr0.5O2 with Na on 6.25% of the cation sites and compensating vacancies on 4.69% of the O sites, stress-free", "series": ["Hf0.5Zr0.5O2 with 2 X on cation sites and 3 anion vacancies, in a cell of 32 formula units, stress-free: the element X changes", "Fluorite oxides with 2 Na on cation sites and 3 anion vacancies, in a cell of 32 formula units, stress-free: the host changes"], "method": "Plane-wave PAW DFT in our DFT code, with static nuclei, in a neutral periodic cell of 32 formula units, Hf15Zr15Na2O61. Structures were searched with the learned potential PET-MAD, which also proposed the steps, and relaxed on r²SCAN+rVV10's forces at the k-point (¼, ¼, ¼). Values in r²SCAN, PBEsol and LDA are each relaxed again in that functional, on its own lattice, and HSE06's are single points on the r²SCAN+rVV10 structures. Energies, gaps and charges are taken on four k-points that include Γ, after a search for lower electronic states, which also tries spin in the main method, and in the others if the gap is narrow. A gap is between the last filled and the first empty level there, a defect's included. The smooth cutoff is centred at 570 eV, or 510 eV in HSE06. The cell's edges are free and its angles held. The polar phase's long axis is a, its polar and spacer layers alternate along b, and its polar axis is c. Space groups are those of the pure oxides. The starting state was tested for a plateau by relaxing its atoms further, towards 0.001 eV/Å, and then its cell if they moved, and any fall of over 0.5 meV per formula unit was kept. The reversed states and any minimum on a route weren't tested so. The cations are in one fixed quasi-random arrangement. Coordinations are Hoppe's effective ones, with their weighted bond lengths. The dopants' and vacancies' sites aren't searched again in the reversed state, so it can differ in energy. Uniform reversal is a climbing elastic band on which the rows of anions along c are held in step, as is the ions' net shift along a and b. The atoms are otherwise free. A barrier is its top over the starting state. That top wasn't tested for a second unstable direction, so a lower way may lie beside it. The polarisation is half the charge that a reversal moves along c, by Berry phases. Those phases, and the images' and the reversed state's energies, are at (¼, ¼, ¼). The steepest slope is the field along c at which the band's own path would run downhill throughout. Nothing is relaxed in a field, so it only estimates the intrinsic coercive field. Real films switch by nuclei and moving walls, at lower fields.", "known_errors": ["The checks against measurements give mean differences, for r²SCAN+rVV10 unless another method is named. Our marks were set beforehand. A value's is in brackets, and changes between compositions or stresses have to be within 50% of their size, with 80% going the right way.", "The polarisation by the tetragonal route, against spontaneous ones inferred from Y-doped HfO2 films: 12% off on 3 values (mark 20%). This met our marks.", "That polarisation, against √3 times the remanent one of (111) HfO2 films with Ce, Y or Zr: 2.1 times as large on 5 values (mark 20%); the changes are 46% off; 2 of 2 go the right way. This missed our marks. A remanent value counts only the part of a film that is polar and switches.", "The steepest slope of a uniform reversal's energy against its polarisation, on the route where it's least, against the coercive fields along c of (111) HfO2 films with Ce, Y or Zr: 7.7 times as large on 5 values (mark 50%). This missed our marks. Films switch by nuclei and moving walls.", "Barriers have no measured values. Other dopants weren't checked, nor the effects of vacancies or strain.", "VASP's r²SCAN+rVV10 differs by 4% on 22 barriers (of 74 meV per formula unit on average).", "In undoped crystals, on 24 barriers (of 106 meV per formula unit on average), the differences from the RPA are 5% for r²SCAN+rVV10, 7% for r²SCAN, 5% for PBEsol, 9% for LDA and 12% for HSE06.", "The free path is searched twice, the second time harder, and the lower sound one is kept. ", "Our DFT code warns that the Berry phases' mesh is coarse, but 2×2×4 k-points changed 15 polarisations by 0.3% at most.", "Another quasi-random arrangement of the dopants changed 48 uniform barriers by 11% on average, and 37 meV per formula unit at most."], "doubts": ["Some of these results are doubtful; see the notes after them."], "starting_state": {"r²SCAN+rVV10": {"a_b_c_A": [5.22, 5.052, 5.102], "volume_per_cation_site_A3": 33.64, "by_element": {"Na": {"coordination": 5.2, "bond_A": 2.295, "bader_charge_e": 0.88}, "Hf": {"coordination": 6.4, "bond_A": 2.119, "bader_charge_e": 2.72}, "Zr": {"coordination": 6.5, "bond_A": 2.137, "bader_charge_e": 2.68}, "O": {"coordination": 3.3, "bond_A": 2.132, "bader_charge_e": -1.36}}, "mean_anion_shifts_from_fluorite_A": {"tetragonal_along_a": 0.307, "polar_along_c": 0.225, "antipolar_along_c": 0.22}}, "gap_eV": {"r²SCAN+rVV10": 4.15, "HSE06": 5.29}}, "uniform_reversal": {"by the tetragonal structure": {"motion": "The threefold oxygens go back through their fluorite sites, and the same layers end polar.", "no_band_to_a_reversed_state": "In r²SCAN+rVV10 the reversed state relaxed to a structure nearer to the tetragonal phase. It ended 0.38 Å rms from the pure tetragonal phase, with 5 atoms over 0.7 Å from its sites, and 27% of the way to the antipolar phase.", "r²SCAN+rVV10": {"tetragonal_minimum": "a distorted one, in which only 21% of the Hf and Zr that could have eight bonds keep them", "anions'_mean_travel_against_the_cations_A": 0.279, "effective_charge_of_an_anion_over_that_travel_e": -1.97, "images": {"charge_switched_uC_per_cm2": [0.0, 7.4, 15.1, 22.0, 33.0, 42.9, 49.9], "energy_meV_per_formula_unit": [0.0, 3.3, 4.5, 5.3, -3.3, -22.9, -32.2], "largest_force_left_eV_per_A": 0.03}}, "top": {"r²SCAN+rVV10": {"a_b_c_A": [5.162, 5.082, 5.1], "volume_per_cation_site_A3": 33.44, "by_element": {"Na": {"coordination": 5.8, "bond_A": 2.344, "bader_charge_e": 0.88}, "Hf": {"coordination": 6.4, "bond_A": 2.123, "bader_charge_e": 2.72}, "Zr": {"coordination": 6.4, "bond_A": 2.138, "bader_charge_e": 2.69}, "O": {"coordination": 3.3, "bond_A": 2.138, "bader_charge_e": -1.36}}, "mean_anion_shifts_from_fluorite_A": {"tetragonal_along_a": 0.236, "polar_along_c": 0.098, "antipolar_along_c": 0.083}}, "gap_eV": {"r²SCAN+rVV10": 4.22, "HSE06": 5.36}}}, "with the layers changing roles": {"motion": "The spacer layers turn polar as the polar ones turn into spacers. Halfway is the Pbcn structure, or the tetragonal one where the antipolar shift vanishes.", "no_band_to_a_reversed_state": "In r²SCAN+rVV10 the reversed state relaxed to a structure nearer to the tetragonal phase. It ended 0.34 Å rms from the pure tetragonal phase, with 2 atoms over 0.7 Å from its sites, and 18% of the way to the antipolar phase."}, "across the cation planes": {"motion": "The threefold oxygens go on through a plane of cations, by the Pbcm structure. That moves charge the opposite way to the other two routes.", "no_band_to_a_reversed_state": "In r²SCAN+rVV10 the reversed state distorted past our own limits for counting it as that phase, or changed its variant. It ended 0.34 Å rms from the pure polar phase, with 5 atoms over 0.7 Å from its sites, and 40% of the way to the tetragonal phase."}}, "notes_on_the_results": {"doubts": ["In LDA, the polar phase relaxed to a structure nearer to the tetragonal phase. It ended 0.38 Å rms from the pure tetragonal phase, with 5 atoms over 0.7 Å from its sites, and 30% of the way to the antipolar phase."]}, "run_times": ["tighter r²SCAN+rVV10 relaxations of the phases in our DFT code, 12 runs (93 atoms): 57 to 96 s each on 8 vCPUs (AMD EPYC 9755).", "one route's r²SCAN+rVV10 relaxations and elastic bands in our DFT code, with starts and steps from PET-MAD, 3 runs (93 atoms): 461 to 1,195 s each on 4 vCPUs (AMD EPYC).", "r²SCAN+rVV10 single points in our DFT code, with a search for lower electronic states and Bader charges (93 atoms): 1,327 s on 8 vCPUs (AMD EPYC 9755).", "the phases, bands and saddle relaxed again in r²SCAN, in our DFT code, with steps from PET-MAD (93 atoms): 197 s on 8 vCPUs (AMD EPYC 9755).", "tighter r²SCAN relaxations of the phases in our DFT code (93 atoms): 384 s on 8 vCPUs (AMD EPYC 9755).", "r²SCAN single points in our DFT code, with a search for lower electronic states (93 atoms): 371 s on 8 vCPUs (AMD EPYC 9755).", "the phases, bands and saddle relaxed again in PBEsol, in our DFT code, with steps from PET-MAD (93 atoms): 171 s on 8 vCPUs (AMD EPYC 9755).", "tighter PBEsol relaxations of the phases in our DFT code (93 atoms): 313 s on 8 vCPUs (AMD EPYC 9755).", "PBEsol single points in our DFT code, with a search for lower electronic states (93 atoms): 85 s on 8 vCPUs (AMD EPYC 9755).", "the phases, bands and saddle relaxed again in LDA, in our DFT code, with steps from PET-MAD (93 atoms): 486 s on 8 vCPUs (AMD EPYC 9755).", "tighter LDA relaxations of the phases in our DFT code (93 atoms): 126 s on 8 vCPUs (AMD EPYC 9755).", "LDA single points in our DFT code, with a search for lower electronic states (93 atoms): 71 s on 8 vCPUs (AMD EPYC 9755).", "HSE06 single points in our DFT code, with a search for lower electronic states (93 atoms): 44 s on one H100.", "r²SCAN+rVV10 single points in our DFT code, with a search for lower electronic states and Berry phases (93 atoms): 315 s on 8 vCPUs (AMD EPYC).", "r²SCAN+rVV10 single points in our DFT code, with a search for lower electronic states, 2 runs (93 atoms): 218 to 279 s each on 8 vCPUs (AMD EPYC 9755)."]}